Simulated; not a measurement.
{"step": "Mo(PF2)2* → Mo(PF2)* + PF2*", "face": "Mo(110)", "about": "Part of a network of reactions for the thermal atomic layer deposition of Mo on itself. The slab was cut from the crystal at rev-vdW-DF2's lattice (a = 3.149 Å), and is 6.7 Å thick, with its lowest 50% of atoms held. In rev-vdW-DF2's tests of this slab with Cl, CO and an adatom, a finer k-mesh than the energies' moved an energy of adsorption by up to 0.03 eV (1.5%), a wider cell (where the site was the same) by 0.02 eV (0.8%), and more held layers by 0.02 eV (0.9%), where the percentages are of those energies' mean size. ", "method": "Plane-wave PAW DFT in our DFT code. rev-vdW-DF2 made the structures and vibrations, from starts that learned potentials proposed, and r²SCAN+rVV10, optB88-vdW and RPBE are single points on those structures. optB88-vdW is close kin to rev-vdW-DF2, so their agreement shows little, and RPBE has no dispersion, so it binds large fragments too weakly. A star marks what is adsorbed. Each fragment is alone in its cell on a clean face, where a film that grows is crowded and rough. Energies are electronic, with no zero-point energy unless they say so. The slab is Mo64, with its lowest 32 atoms held, in a cell of 1.12 nm² by 22.5 Å, with a dipole correction. Its k-mesh is 2×2 shifted for structures and 3×3 for energies, which are extrapolated from a Gaussian smearing of 0.2 eV. Each energy had a search for lower electronic states. rev-vdW-DF2's also tested for a magnet, and the other methods have spin only where it found one. Wavenumbers are with the slab held still, so by the reduced mass the stretch of a bond to one of its atoms is too low, by up to about half where that atom is much the lighter. Reactants and products are each at their lowest found, and apart, from runs that aren't among those timed here. Atoms count as bonded within 1.22 times the sum of their covalent radii plus 0.1 Å, and hollows of different stacking aren't told apart.", "search": "The learned potential PET-MAD began 36 scans and 80 guesses with the bonds half made, and refined the lowest. Another learned potential climbed from 32 copies of the lowest tops. DFT tried 2 of the lowest paths, and a lower one may exist. Moves between sites and conformers are taken to be faster than the step. One calculator jumped between all these structures, which is the likely cause of any warning on its trajectory's energy.", "known_errors": ["Against 15 barriers of small molecules on Ru, Rh, Ir and NiAl, derived from measurements (three are those of functionals that match molecular beams, one of them RPBE), the mean absolute error was 0.41 eV (46% of the mean size) in rev-vdW-DF2, 0.50 (55%) in r²SCAN+rVV10, 0.35 (39%) in optB88-vdW and 0.16 (18%) in RPBE. On average rev-vdW-DF2 put the 7 from the gas 0.56 eV (77%) too low, the 5 splittings on the surface 0.29 eV (31%) too low and the 3 recombinations 0.28 eV (22%) too high. In rev-vdW-DF2, 29 differences between them of over 0.2 eV (0.87 on average) were 58% off, and 86% had the right sign. So rev-vdW-DF2 missed our pass mark (0.2 eV and 25%, with differences under 50% off and 85% right in sign). RPBE met it. Trends between faces are barely tested. No measured case had a halogen, a precursor or a large ligand, or was on Mo or a silicide.", "In all 26 whole reactions that were checked against tabulated enthalpies (of metal halides, carbonyls and RuO₄), all four methods put the way from the gaseous precursor to the film too far uphill, by a mean 1.6 to 1.9 eV a molecule (47% to 57% of the mean size). Their spread doesn't show this error, and how it's shared among the steps is unknown.", "A random 162 steps were searched again on PET-MAD alone, about three times as hard and from another seed. In rev-vdW-DF2 its top was over 0.1 eV lower (about 14% of a typical barrier) in 24, and that much higher in 11. Only 10 of the lower ones were converged saddles that lead to the products, and those were at most 0.5 eV lower.", "As a test of the program alone, VASP made r²SCAN+rVV10 single points on the same structures for 1099 steps of smaller fragments without spin. Its barriers differed from our DFT code's by a mean 0.004 eV (0.6% of their mean size), and by at most 0.03."], "outcome": "On the lowest proposed path DFT couldn't converge this step's saddle, so the barrier is only an estimate, which may be too high or too low. The top is no stationary point: DFT relaxed it with its reacting coordinates held where PET-MAD's path was highest, and with springs on any other bond within the adsorbate that was about to part. Its distances from the slab were held too, as a first relaxation slid away from that point or was otherwise unsound. ", "in_rev-vdW-DF2": {"apart": {"Mo(PF2)*": "Mo to 4 Mo; P to 3 Mo", "PF2*": "P to 4 Mo"}, "at_the_top": {"bonds_to_the_slab_Å": {"Mo1–Mo(s)": [2.4, 2.48, 2.91, 3.46], "P3–Mo(s)": [2.42, 2.53, 2.56], "P6–Mo(s)": [2.32, 2.42, 2.49], "F7–Mo(s)": [2.37]}, "own_bonds_Å": {"Mo1–P3": 2.41, "F2–P3": 1.6, "Mo1–F4": 2.0, "P3–F4": 2.13, "F5–P6": 1.61, "P6–F7": 1.79}, "bader_charge_e": -1.3, "bader_charges_e": {"Mo1": 0.56, "F2": -0.78, "P3": 0.38, "F4": -0.65, "F5": -0.8, "P6": 0.74, "F7": -0.75}, "work_function_eV": {"clean": 4.84, "with_it": 5.53}, "d_band_centre_of_the_bonded_atoms_when_clean_eV": -0.21, "largest_move_of_a_slab_atom_Å": 0.15, "wavenumbers_cm-1": "124i 70i 51 63 86 99 123 127 162 178 217 229 233 280 289 302 343 438 543 765 782", "structure_Å": "Mo1 0.00 0.00 1.96; F2 3.26 -0.91 3.15; P3 2.39 -0.35 1.93; F4 1.15 0.15 3.59; F5 -3.76 0.05 3.29; P6 -4.15 0.35 1.77; F7 -5.43 1.48 2.31; Mo(s) -1.81 -1.34 0.12; Mo(s) -0.02 1.33 -0.04; Mo(s) 0.89 -1.42 0.13; Mo(s) 2.66 1.23 0.12; Mo(s) 3.64 -1.42 0.01; Mo(s) -5.57 1.30 -0.05; Mo(s) -4.54 -1.34 0.09; Mo(s) -2.72 1.19 0.14"}}, "notes": ["Mo(PF2)2* has no energy, as it relaxed to Mo(PF)F2* + PF*."], "run_times": ["a search for a fragment's poses with the learned potential PET-MAD (71 atoms): 595 s on 16 vCPUs (AMD EPYC).", "a search for a step's saddles with the learned potential PET-MAD (71 atoms): 3,133 s on 16 vCPUs (AMD EPYC).", "rev-vdW-DF2 search for a saddle and its ends in our DFT code, with the learned potential PET-MAD choosing the steps, 2 runs (71 atoms): 581 to 1,184 s each on 16 vCPUs (AMD EPYC).", "rev-vdW-DF2 relaxation of a slab in our DFT code (64 atoms): 29 s on 16 vCPUs (AMD EPYC).", "rev-vdW-DF2 single point on a slab in our DFT code, with a search for lower electronic states, 3 runs (64 to 71 atoms): 19 to 382 s each on 16 vCPUs (AMD EPYC).", "r²SCAN+rVV10 single point on a slab in our DFT code, with a search for lower electronic states, 2 runs (64 to 71 atoms): 123 to 208 s each on 16 vCPUs (AMD EPYC).", "optB88-vdW single point on a slab in our DFT code, with a search for lower electronic states, 2 runs (64 to 71 atoms): 37 to 79 s each on 16 vCPUs (AMD EPYC).", "RPBE single point on a slab in our DFT code, with a search for lower electronic states, 2 runs (64 to 71 atoms): 32 to 62 s each on 16 vCPUs (AMD EPYC).", "searches for saddles and their ends with a learned potential, and not DFT (71 atoms): 8 s on one shared H100.", "rev-vdW-DF2 relaxation of a held top in our DFT code, with the learned potential PET-MAD choosing the steps (71 atoms): 103 s on 16 vCPUs (AMD EPYC).", "rev-vdW-DF2 force constants of an adsorbate by finite differences in our DFT code, 2 runs (71 atoms): 346 to 462 s each on 16 vCPUs (AMD EPYC)."]}